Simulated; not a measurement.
{"formula": "GaAlTeO6", "space_group": "P4_2nm", "property": "surface energy and band edges", "of": {"face": "(1 0 1)", "terminations": ["O, with Al at 0.09 Å beneath it as cut", "O, with Ga at 0.11 Å, O at 0.22 Å, O at 1.36 Å and Te at 1.45 Å beneath it as cut"]}, "method": {"name": "r²SCAN on a slab, with HSE06 for the band edges that are marked so", "program": "dft", "known_error": "In our tests on ten faces, ionisation energies were on average 0.4 eV off in HSE06 and 0.8 in r²SCAN, and up to 1.1 and 1.7 too low (MgO), and seven faces' affinities 0.3 and 0.4 eV off on average, and up to 0.9 and 1.2; the surface energy is untested."}, "notes": ["The cut breaks 8.9 Al–O (1.89 to 1.92 Å) and 8.9 Ga–O (1.96 to 1.97 Å) bonds per nm², for the two new faces together.", "The slab's two sides differ, so its energy and stress are their means, and any pair of numbers is in the order of the terminations.", "The slab is bare and stoichiometric. A learned potential (PET-OMat) chose its cut and starting positions, from which r²SCAN relaxed it, with its middle held. A reconstruction may have been missed.", "The values leave out spin–orbit coupling.", "The remaining notes are on the crystal's structure and ground state.", "The gap in r²SCAN is typically 20 to 30% too narrow, by our tests."], "values": {"mean_surface_energy_J_per_m2": 1.36, "ionisation_energy_eV": [7.51, 7.38], "electron_affinity_eV": [4.98, 4.85], "ionisation_energy_hse06_eV": [8.4, 8.23], "electron_affinity_hse06_eV": [4.7, 4.54], "mean_tensile_surface_stress_averaged_over_directions_N_per_m": -0.7, "outer_atoms_move_out_from_slab_middle_A": [{"O": 0.04}, {"O": 0.04}]}, "structure": {"cell": {"a": 4.506, "c": 8.854}, "sites": [["Ga", "2a", 0, 0, 0], ["Al", "2a", 0, 0, 0.3303], ["Te", "2a", 0, 0, 0.6654], ["O", "4c", 0.1907, 0.1907, 0.4973], ["O", "4c", 0.1965, 0.1965, 0.1697], ["O", "4c", 0.1988, 0.1988, 0.8283]], "relaxed_in": "r²SCAN", "starting_structure": "a calculated one from the Alexandria database", "slab": {"atoms": 90, "thickness_A": 20.1, "surface_cell": {"a": 4.51, "b": 9.93, "gamma": 90.0}}}, "ground_state": {"method": "r²SCAN", "program": "dft", "energy_above_hull_meV_per_atom": 3, "magnetic_order": "none"}, "run_times": {"this_property": ["The learned potential PET-OMat, first guess at the structure, which DFT may not use (18 atoms): 9 s on 4 vCPUs (AMD EPYC).", "The learned potential PET-OMat, screening and relaxations of candidate slabs, 3 runs (at most 128 atoms): from 2.7 min (1 face) to 8.7 min (12 faces) on 16 vCPUs (AMD EPYC), summing to 15 min.", "r²SCAN relaxation in a fixed cell, 6 runs (cell with vacuum): from 17 s (54 atoms, 8 k-points, 5 steps) to 2.1 min (90 atoms, 8 k-points, 6 steps) on 16 vCPUs (Intel Xeon), summing to 6.7 min.", "r²SCAN single point, 8 runs (cell with vacuum): from 24 s (54 atoms, 15 k-points) to 1.8 min (108 atoms, 20 k-points) on 16 vCPUs, summing to 6.3 min.", "r²SCAN single point, 5 runs: from 12 s (18 atoms, 90 k-points) to 57 s (18 atoms, 220 k-points) on 4 vCPUs (Intel Xeon), summing to 2.8 min.", "r²SCAN single point with band energies, 3 runs (cell with vacuum): from 98 s (90 atoms, 15 k-points, bands at 18 k-points) to 2.4 min (108 atoms, 20 k-points, bands at 16 k-points) on 16 vCPUs (Intel Xeon), summing to 5.7 min.", "r²SCAN single point with band energies (18 atoms, 75 k-points, bands at 1 k-point): 13 s on 4 vCPUs (Intel Xeon).", "HSE06 single point, 4 runs: from 25 s (18 atoms, 75 k-points) to 2.8 min (72 atoms, 6 k-points, cell with vacuum) on 16 vCPUs, summing to 5.1 min.", "Together these used 11 vCPU-hours.", "These runs were for 3 cuts of its faces together."]}}